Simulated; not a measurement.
{"formula": "RhGa", "space_group": "Pm-3m", "property": "relaxed structure and ground state", "method": {"name": "PBE+D3", "program": "dft", "in_general": "The crystal is relaxed with density functional theory in a plane-wave PAW code, using PBE+D3, with spin. That is PBE, a GGA functional, with the D3(BJ) correction for dispersion forces. DFT starts from a learned potential's guess (PET-MAD or PET-OMat) where that lies near the starting structure, and from the starting structure too where the guess goes far. A few collinear magnetic orders are tried wherever a moment survives, and the relaxation keeps the starting symmetry unless such an order lowers it. All this is at 0 K, for perfectly ordered crystals, without zero-point energy, spin–orbit coupling or a Hubbard U."}, "structure": {"cell": {"a": 3.002}, "sites": [["Rh", "1a", 0, 0, 0], ["Ga", "1b", 0.5, 0.5, 0.5]], "relaxed_in": "PBE+D3", "starting_structure": "a measured one from the Crystallography Open Database", "before_relaxation": {"space_group": "Pm-3m", "cell": {"a": 3.003}, "sites": [["Rh", "1a", 0, 0, 0], ["Ga", "1b", 0.5, 0.5, 0.5]]}}, "values": {"volume_Å3_per_atom": 13.53, "density_g_per_cm3": 10.59, "formation_energy_eV_per_atom": -0.724, "band_gap_eV": 0.0, "magnetic_order": "none"}, "measured": ["Measured at an unlisted temperature: a = 3.003 Å (Schulz et al., Journal of Phase Equilibria, 1991; COD 1540930). The relaxed volume is 0.1% smaller."], "notes_on_the_results": {"notes": ["Relaxed RhGa: space group Pm-3m, 2 atoms in the primitive cell, 13.53 Å³ per atom, 10.59 g/cm³", "Neighbours: Rh has 8 Ga at 2.60 Å and 6 Rh at 3.00 Å. Ga has 8 Rh at 2.60 Å and 6 Ga at 3.00 Å.", "Formation energy: −0.724 eV per atom, from fcc Rh (space group Fm-3m) and α-Ga (space group Cmce).", "Magnetism: no moments. No lower state came from starting with parallel spins.", "Band gap (PBE+D3): none, so it is a metal. The density of states at the Fermi level, averaged over about 0.1 eV, is 0.32 per eV per atom."]}, "run_times": {"this_calculation": ["PBE+D3 single point, 4 runs (2 atoms): from 2 s (2,048 k-points, light settings) to 5 s (2,048 k-points, spin-polarised, light settings) on 4 vCPUs, summing to 14 s.", "PBE+D3 relaxation, 2 runs (2 atoms): 6 s (3,456 k-points, 5 steps) and 7 s (8,788 k-points, 4 steps) on 4 vCPUs (AMD EPYC).", "PBE+D3 single point with band energies (2 atoms, 1,458 k-points, bands at 288 k-points): 5 s on 4 vCPUs (Intel Xeon).", "s-dftd3, D3 dispersion energies at several volumes (2 atoms): 1 s on 4 vCPUs (Intel Xeon).", "Together these used 2.2 vCPU-minutes."]}}